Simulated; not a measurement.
{"series": "Crystals of Al and Pt", "what_changes": "the composition, and with it the structure", "about": "These values are gathered from the members' own records, and the series may have further members that aren't given here. A pair of members is compared in the methods that have both. The methods disagree on it if two put it in opposite orders, each by more than any stated margin, and it's otherwise too close to tell if one is within that margin. Signs are counted likewise. A percentage is null where the mean size is within the margin. Agreement between methods doesn't show that they're right.", "quantities": [{"quantity": "the static energy of formation from the elements, in eV an atom", "methods_and_checks": ["Plane-wave PAW DFT, with no Hubbard U or spin–orbit coupling. rev-vdW-DF2 made the structures, and the other functionals are single points on those. Each energy had a search for lower electronic states, and is extrapolated to no smearing. optB88-vdW is close kin to rev-vdW-DF2, so their agreement shows little, and RPBE has no dispersion, which leaves layered and molecular crystals strained or unbound. Against 26 measured enthalpies of formation of silicides and aluminides, the mean absolute error was 0.032 eV an atom (5.9% of the mean size) in rev-vdW-DF2, 0.046 (8.6%) in r²SCAN+rVV10, 0.049 (9.1%) in optB88-vdW and 0.026 (4.8%) in RPBE. In rev-vdW-DF2, 226 differences between them of over 0.1 eV an atom (0.29 on average) were 15% off, and 100% had the right sign. So rev-vdW-DF2 met our pass mark (0.07 eV an atom and 15%, with differences under 50% off and 85% right in sign). Other solids weren't checked."], "members": [{"member": "Pt8Al21 in I4_1/a (88)", "rev-vdW-DF2": -0.758, "r²SCAN+rVV10": -0.794, "optB88-vdW": -0.781, "RPBE": -0.744}, {"member": "PtAl2 in Fm-3m (225)", "rev-vdW-DF2": -0.899, "r²SCAN+rVV10": -0.933, "optB88-vdW": -0.96, "RPBE": -0.88}, {"member": "Pt2Al3 in P-3m1 (164)", "rev-vdW-DF2": -0.99, "r²SCAN+rVV10": -1.056, "optB88-vdW": -1.026, "RPBE": -0.98}, {"member": "PtAl in P2_13 (198)", "rev-vdW-DF2": -1.037, "r²SCAN+rVV10": -1.093, "optB88-vdW": -1.053, "RPBE": -1.025}, {"member": "Pt5Al3 in Pbam (55)", "rev-vdW-DF2": -0.904, "r²SCAN+rVV10": -0.946, "optB88-vdW": -0.914, "RPBE": -0.895}, {"member": "Pt2Al in Pnma (62)", "rev-vdW-DF2": -0.853, "r²SCAN+rVV10": -0.888, "optB88-vdW": -0.868, "RPBE": -0.844}, {"member": "Pt3Al in P4/mbm (127)", "rev-vdW-DF2": -0.697, "r²SCAN+rVV10": -0.726, "optB88-vdW": -0.703, "RPBE": -0.69}], "agreement": {"margin": 0.01, "all methods": {"on_each_member's_sign": {"agree": 7, "disagree": 0}, "on_each_pair's_order": {"agree": 20, "disagree": 1}}, "r²SCAN+rVV10 against rev-vdW-DF2": {"on_each_member's_sign": {"agree": 7, "disagree": 0}, "on_each_pair's_order": {"agree": 20, "disagree": 0, "too_close_to_tell": 1}, "mean_difference": -0.0426, "mean_absolute_difference_as_percent_of_the_mean_size": 4.9, "mean_absolute_difference_in_changes_between_members_as_percent_of_their_mean_size": 10.6}, "optB88-vdW against rev-vdW-DF2": {"on_each_member's_sign": {"agree": 7, "disagree": 0}, "on_each_pair's_order": {"agree": 20, "disagree": 0, "too_close_to_tell": 1}, "mean_difference": -0.0239, "mean_absolute_difference_as_percent_of_the_mean_size": 2.7, "mean_absolute_difference_in_changes_between_members_as_percent_of_their_mean_size": 14.7}, "RPBE against rev-vdW-DF2": {"on_each_member's_sign": {"agree": 7, "disagree": 0}, "on_each_pair's_order": {"agree": 20, "disagree": 0, "too_close_to_tell": 1}, "mean_difference": 0.0114, "mean_absolute_difference_as_percent_of_the_mean_size": 1.3, "mean_absolute_difference_in_changes_between_members_as_percent_of_their_mean_size": 3.2}}}]}